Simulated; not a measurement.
{"formula": "Ag3RuO4", "space_group": "P4_122", "property": "electric field gradients and quadrupole couplings", "method": {"name": "r²SCAN", "program": "dft", "known_error": "In our tests on 74 crystals, none a known magnet or with a U, 83 quadrupole couplings lay typically 10% from the measured ones, but small ones can be far off, and in four salts with nearly degenerate d orbitals Fe's Mössbauer splittings were mostly 1.6 to 3 times too large."}, "notes": ["The gradients are for atoms at rest. Vzz is the tensor's principal value of largest size. A coupling is the size of eQVzz/h, for the isotope's tabulated quadrupole moment Q (Stone, IAEA, INDC(NDS)-0833, 2021). A site's number counts its element's sites in the structure's order.", "The gradients are those of the magnetic state, whose order, uneven filling of the orbitals or slight distortion can give a site a gradient or an asymmetry that the structure's symmetry forbids. Where it makes a site's atoms differ, the largest is given. An NQR line leaves out the hyperfine field of that order, which would split it.", "The remaining notes are on the crystal's structure and ground state.", "r²SCAN can choose the wrong magnetic order, or give one to a crystal that really has none."], "caution": "Some of these results are doubtful; see the notes after them.", "values": {"sites": {"Ag1": {"Vzz_1e21_V_per_m2": 7.69, "asymmetry": 0.98}, "Ag2": {"Vzz_1e21_V_per_m2": -15.4, "asymmetry": 0.08}, "Ag3": {"Vzz_1e21_V_per_m2": 6.88, "asymmetry": 0.14}, "Ru": {"Vzz_1e21_V_per_m2": 1.84, "asymmetry": 0.58, "isotope": "101Ru", "quadrupole_coupling_size_MHz": 20.5, "highest_NQR_line_MHz": 5.82}, "O1": {"Vzz_1e21_V_per_m2": 4.35, "asymmetry": 0.47, "Vzz_axis": "at 19° to its shortest bond (to Ru)", "isotope": "17O", "quadrupole_coupling_size_MHz": 2.69, "highest_NQR_line_MHz": 0.777}, "O2": {"Vzz_1e21_V_per_m2": -5.55, "asymmetry": 0.35, "Vzz_axis": "at 84° to its shortest bond (to Ru)", "isotope": "17O", "quadrupole_coupling_size_MHz": 3.43, "highest_NQR_line_MHz": 1.01}}}, "structure": {"cell": {"a": 7.138, "c": 8.384}, "sites": [["Ag", "4a", 0, 0.1888, 0], ["Ag", "4a", 0, 0.743, 0], ["Ag", "4b", 0.5, 0.7996, 0], ["Ru", "4b", 0.5, 0.2844, 0], ["O", "8d", 0.0967, 0.3077, 0.7369], ["O", "8d", 0.3063, 0.486, 0.9829]], "relaxed_in": "r²SCAN", "starting_structure": "a measured one from the Crystallography Open Database"}, "ground_state": {"method": "r²SCAN", "program": "dft", "energy_above_hull_meV_per_atom": 16, "magnetic_order": "antiferromagnetic"}, "notes_on_the_results": {"notes": ["By Löwdin's projections, O1's p orbital along the axis of Vzz holds 1.58 electrons, and the two across it 1.70 each on average; O2's p orbital along the axis of Vzz holds 1.73 electrons, and the two across it 1.60 each on average. These counts move charge from anions to cations, so they compare only between sites with like neighbours, and to about 0.03 electron. In our tests an imbalance of under 0.2 electron followed the gradient poorly.", "Where the asymmetry is near 1, Vzz's sign and axis say little.", "The remaining notes are on the crystal's structure and ground state.", "Without a U, the gap in r²SCAN of a compound with moments on an open d shell can be several times too narrow.", "The ground state leaves out spin–orbit coupling, which is strong on Ru, and can change or remove the moments, and with them the order and any gap."]}, "run_times": {"this_property": ["r²SCAN single point with electric field gradients (64 atoms, 48 k-points, spin-polarised): 3.4 min on 16 vCPUs (AMD EPYC).", "r²SCAN single point (64 atoms, 48 k-points, spin-polarised): 5.0 min on 16 vCPUs (AMD EPYC).", "Together these used 2.2 vCPU-hours."]}}